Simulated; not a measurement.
{"formula": "CeNiBr6", "space_group": "P-31m", "property": "magnetic ordering temperature, exchange couplings and magnons", "method": {"name": "r²SCAN+U+rVV10 (U = 2.4 eV on Ni) fit to collinear orders' energies, with a classical Monte Carlo", "program": "The DFT code and UppASD 6.0.2", "known_error": "On oxides and fluorides with a U it was mostly too low, and came within a quarter of the measured ordering temperature for 7 of 9 in our first test but only 1 of 11 in a second, where it gave 0.1 to 2 times the measured one, and it was far too high for a ferromagnetic iodide."}, "notes": ["These values belong to the calculated collinear order, which may well not be the real one, and another order would have others.", "The couplings are from the energies of collinear orders, with the relaxed crystal held. 14 runs were made, in cells of up to 32 atoms. The k-meshes have 12 to 32 points.", "The model leaves out anisotropy, which can hold a collinear order against a small gain.", "The Curie–Weiss temperature is much rougher than an ordering temperature, and can have the wrong sign where couplings compete.", "A coupling's neighbours are the number of such pairs that an atom of its first site has, on average.", "With the same couplings, quantum spins S would have mean-field and Curie–Weiss temperatures (S + 1)/S times as large as these classical ones.", "With a U the couplings and magnons may still be too strong. Classical spins order too low, which can hide that in the temperature.", "The remaining notes are on the crystal's structure and ground state.", "r²SCAN leaves the 4f electron of trivalent Ce at the Fermi level, which can make an insulator a metal. A partly filled 4f shell has several states in r²SCAN, and a calculation can end in one that is up to 0.1 eV per atom above the lowest.", "In our tests on five chlorides and bromides, the gap in r²SCAN with a U was up to 1.5 eV too narrow.", "r²SCAN+U+rVV10 can choose the wrong magnetic order, or give one to a crystal that really has none."], "caution": "Some of these results are doubtful; see the notes after them.", "structure": {"cell": {"a": 6.616, "c": 6.618}, "sites": [["Ce", "1a", 0, 0, 0], ["Ni", "1b", 0, 0, 0.5], ["Br", "6k", 0.318, 0, 0.2746]], "relaxed_in": "r²SCAN+U+rVV10 (U = 2.4 eV on Ni)", "starting_structure": "a calculated one from the Alexandria database"}, "values": {"neel_temperature_K": null, "mean_field_temperature_K": null, "curie_weiss_temperature_K": -1.6, "model_keeps_the_order": false, "magnon_bandwidth_meV": null, "mean_spins_with_what_they_induce_μB": {"Ni": 2.0}, "chief_couplings": [{"pair": "Ni–Ni", "distance_Å": 6.62, "neighbours": 2, "spins": "parallel", "J_meV": 0.23}, {"pair": "Ni–Ni", "distance_Å": 6.62, "neighbours": 6, "spins": "67% opposed", "J_meV": 0.03}, {"pair": "Ni–Ni", "distance_Å": 9.36, "neighbours": 6, "spins": "67% opposed", "J_meV": -0.17}]}, "ground_state": {"method": "r²SCAN+U+rVV10", "program": "dft", "energy_above_hull_meV_per_atom": 60, "magnetic_order": "antiferromagnetic"}, "notes_on_the_results": {"notes": ["They are fitted to E = −Σ J e·e over pairs of unit vectors, so a positive J favours parallel spins. There are 4 couplings, out to 9.4 Å, which take in those of longer bonds. Of the couplings, 1 is too small to tell from none, and taken as none. The fit misses the energies by 0.01 meV per spin, where those energies span 0.80 meV per spin.", "All of one atom's couplings add up to: Ni +0.74 meV. In such a sum each counts as positive where it favours this order. In the model, parallel spins lie 0.58 meV per spin above this order, with the structure held.", "Cooled in UppASD, the model ends in a spiral or canted state, 0.24 meV per spin below this order. That gain is 39.7% of the cooled state's energy. In that state the Ni–Ni pairs at 6.62 Å that are parallel in this order have a mean cosine of +0.10, and the Ni–Ni pairs at 9.36 Å that are parallel in this order have a mean cosine of −0.97.", "In a classical Monte Carlo (UppASD) the cooled state orders at 3.4 K, against 4.7 K in mean field. Since that state isn't the collinear order that was calculated, neither of its temperatures is given as a value. The order's stiffness depends on distant couplings, which stand in for all longer ones, so the Monte Carlo's figure is rough.", "The remaining notes are on the crystal's structure and ground state.", "Its Ce comes out tetravalent, with no moment, which is doubtful in a compound without N, O, F or Cl: in our tests Ce was trivalent in all 30 such compounds that had a gap and a measured structure, though most of their formulas ask for that. So the real crystal, if it exists, may have moments on Ce, and then a narrower gap or none, whatever the method's usual error."]}, "run_times": {"this_property": ["r²SCAN+U+rVV10 single point, 4 runs (16 atoms, spin-polarised): from 1.7 min (32 k-points) to 2.7 min (18 k-points) on 4 vCPUs (Intel Xeon), summing to 8.3 min.", "r²SCAN+U+rVV10 single point, 10 runs (spin-polarised): from 46 s to 1.7 min (both of those: 32 atoms, 12 k-points) on 16 vCPUs, summing to 12 min.", "UppASD, classical Heisenberg Monte Carlo temperature scan with the model's ground state (2 spins and 14 couplings per cell, supercells of some thousands of spins): 26 s on 16 vCPUs (Intel Xeon).", "Together these used 3.9 vCPU-hours."]}}